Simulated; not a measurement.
{"formula": "Sc2WRu3", "space_group": "Cmmm", "property": "plasma frequency and Fermi velocity", "method": {"name": "r²SCAN", "program": "The DFT code and BoltzTraP2 26.3.1", "known_error": "In our tests on 28 metals, its plasma frequencies missed the measured ones by 13% in the median and were mostly too high, most of all in the magnets Fe and FeSn, at 1.7 and 2.6 times the measured."}, "notes": ["BoltzTraP2 interpolated the bands from 351 irreducible k-points. The sums over the Fermi surface are at 300 K, without spin–orbit coupling. The plasma frequency is Drude's, unscreened. All electrons are taken to have one mean free path λ, which isn't calculated. Correlations that make electrons heavier are left out."], "caution": "The crystal's structure or ground state is in some doubt; see the notes after the results.", "structure": {"cell": {"a": 4.502, "b": 13.403, "c": 3.134}, "sites": [["Sc", "4i", 0, 0.3329, 0], ["W", "2a", 0, 0, 0], ["Ru", "2c", 0.5, 0, 0.5], ["Ru", "4j", 0, 0.1571, 0.5]], "relaxed_in": "r²SCAN", "starting_structure": "a calculated one from the Alexandria database"}, "values": {"plasma_frequency_eV": 4.06, "rms_fermi_velocity_1e5_m_per_s": 6.23, "resistivity_times_mean_free_path_1e-16_ohm_m2": 19.4, "lowest_plasma_frequency_eV": 3.03, "highest_plasma_frequency_eV": 4.65, "resistivity_times_mean_free_path_along_best_axis_1e-16_ohm_m2": 14.6, "resistivity_times_mean_free_path_along_worst_axis_1e-16_ohm_m2": 37.9}, "ground_state": {"method": "r²SCAN", "program": "dft", "energy_above_hull_meV_per_atom": 15, "magnetic_order": "none"}, "notes_on_the_results": {"notes": ["The plasma frequency is 4.65 eV along c, 4.30 along a and 3.03 along b, with a root mean square of 4.06. On their own k-mesh, these sums have 0.26 states per eV and atom at the Fermi level.", "The resistivity times λ is 14.6 × 10⁻¹⁶ Ω m² along c, 16.8 along a and 37.9 along b, with a harmonic mean of 19.4.", "The remaining notes are on the crystal's structure and ground state.", "Another structure of this formula, one built by analogy with a form of PaSc₂Ru₃, in space group P-3m1, lies 9 meV per atom below the crystal."]}, "run_times": {"this_property": ["r²SCAN single point with band energies, 2 runs (6 atoms, 432 k-points): 16 s (bands at 149 k-points) and 22 s (bands at 320 k-points) on 4 vCPUs (AMD EPYC).", "r²SCAN single point with band energies (6 atoms, 432 k-points, bands at 351 k-points): 7 s on 16 vCPUs (AMD EPYC).", "BoltzTraP2, band interpolation and Boltzmann transport, 2 runs (6 atoms, 7 bands): 12 s (149 irreducible k-points) and 13 s (351 irreducible k-points) on 4 vCPUs (AMD EPYC).", "Together these used 6.1 vCPU-minutes."]}}